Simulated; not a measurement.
{"formula": "Cs3SrV2F9", "space_group": "P-3m1", "property": "magnetic ground state among collinear orders", "method": {"name": "r²SCAN+U (U = 1 eV on V)", "program": "dft", "known_error": "On oxides and halides with a U in our tests, it told rightly whether a magnet has a net moment or is an antiferromagnet in 158 of 184, missed measured ordered moments by 0.3 μB on average, and gave an order to 10 of 11 that really have none. Its competing phases and elements may have used any of our builds. Put on one zero, their energies agreed within 0.13 meV per atom in nine of ten, but about one magnetic run in fifty ended in another state."}, "notes": ["The moments are spins alone, and a site's is that within a sphere whose radius is about 0.4 of its atom's shortest bond.", "In our tests on five chlorides and bromides, the gap in r²SCAN with a U was up to 1.5 eV too narrow. We have tested no fluoride, whose gap may be several eV too narrow."], "caution": "Some of these results are doubtful; see the notes after them.", "values": {"magnetic_order": "antiferromagnetic", "kind_of_order_is_decided_in_this_method": true, "net_moment_μB_per_formula_unit": 0.0, "site_moments_μB": {"V": [2.28, -2.28]}, "list_of_orders": [{"order": "the ground state's order (spins opposed in all of the V–V pairs at 4.31 Å and all at 6.43 Å)", "energy_meV_per_magnetic_atom": -12.6}, {"order": "spins opposed in all of the V–V pairs at 4.31 Å and none at 6.43 Å", "energy_meV_per_magnetic_atom": -12.5}, {"order": "spins opposed in 2/3 of the V–V pairs at 4.31 Å and 2/3 at 6.43 Å", "energy_meV_per_magnetic_atom": -8.5}, {"order": "spins opposed in 2/3 of the V–V pairs at 4.31 Å and 1/3 at 6.43 Å", "energy_meV_per_magnetic_atom": -8.4}, {"order": "parallel spins", "energy_meV_per_magnetic_atom": 0}]}, "structure": {"cell": {"a": 6.248, "c": 7.684}, "sites": [["Cs", "1a", 0, 0, 0], ["Cs", "2d", "1/3", "2/3", 0.3258], ["Sr", "1b", 0, 0, 0.5], ["V", "2d", "1/3", "2/3", 0.846], ["F", "3e", 0.5, 0, 0], ["F", "6i", 0.1783, 0.8217, 0.6843]], "relaxed_in": "r²SCAN+U (U = 1 eV on V)", "starting_structure": "a calculated one from the Alexandria database"}, "ground_state": {"method": "r²SCAN+U", "program": "dft", "energy_above_hull_meV_per_atom": 11}, "notes_on_the_results": {"notes": ["By their coarse meshes of k-points, the list's energies can be several meV off.", "Spins are opposed in all of the V–V pairs at 4.31 Å and in none at 6.25 Å. The spins form alternating (001) layers, 2.4 to 5.3 Å apart. The pairs that F bridges at over 140° are V–F–V at 4.31 Å (180°), all opposed.", "This is the lowest state found from nine collinear starts. The list's distances and energies, per V, are from rougher runs with fewer k-points, on the structure relaxed from parallel spins. With the full k-points, and relaxed only where that promised a gain, this state lies 12.6 meV per V below parallel spins. Relaxing this order promised next to no gain, so its structure is the one to which the parallel start relaxed. The list leaves out further states, from −4.3 up."]}}